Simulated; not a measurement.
{"formula": "TlAlV2O8", "space_group": "C2/m", "property": "band gap", "method": {"name": "HSE06, without phonons or spin–orbit coupling, but for the values that name the coupling", "program": "dft", "known_error": "In our tests on 25 oxides of early transition metals to which it gave 2 to 4 eV, HSE06 missed the measured gap, mostly an edge of absorption, by 0.4 eV on average, and was usually too wide."}, "notes": ["HSE06's band edges were sought on its k-mesh, at points where the ground state's bands lie at or near their edges, and where its own levels pointed to a narrower gap. So a place that symmetry doesn't fix is usually taken from those bands, and is only rough.", "The change that spin–orbit coupling makes to the gap is from HSE06 made self-consistent with it.", "Coordinates of k are in the reciprocal axes of the conventional cell."], "structure": {"cell": {"a": 8.366, "b": 5.608, "c": 6.435, "beta": 90.09}, "sites": [["Tl", "2a", 0, 0, 0], ["Al", "2c", 0, 0, 0.5], ["V", "4i", 0.3582, 0, 0.2691], ["O", "4i", 0.2213, 0, 0.4533], ["O", "4i", 0.2666, 0, 0.0393], ["O", "8j", 0.0254, 0.236, 0.7135]], "relaxed_in": "r²SCAN", "starting_structure": "a calculated one, made by putting other elements into a structure from the Materials Project or the Crystallography Open Database and relaxing it with the learned potential PET-OMat"}, "values": {"band_gap_eV": 3.53, "gap_type": "indirect", "valence_top_at": "zone-boundary point k = (1, 0, 0)", "conduction_bottom_at": "near k = (0, 0.53, 0)", "least_direct_gap_eV": 3.7, "least_direct_gap_at": "zone-boundary point k = (1, 0, 0)", "band_gap_with_spin_orbit_eV": 3.53, "least_direct_gap_with_spin_orbit_eV": 3.7}, "ground_state": {"method": "r²SCAN", "program": "dft", "energy_above_hull_meV_per_atom": 0, "band_gap_eV": 2.5, "band_gap_with_spin_orbit_eV": 2.51, "magnetic_order": "none"}, "run_times": {"this_property": ["HSE06 single point with band energies, 2 runs (12 atoms): 7 s (36 k-points, bands at 1 k-point) and 13 s (75 k-points, bands at 6 k-points) on 16 vCPUs (AMD EPYC).", "HSE06+SOC single point with band energies (12 atoms, 36 k-points, bands at 1 k-point): 40 s on 16 vCPUs (AMD EPYC).", "Together these used 16 vCPU-minutes."]}}